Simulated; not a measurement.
{"formula": "Cr2MoF8", "space_group": "C2/m", "property": "orbital make-up of the electronic states", "method": {"name": "r²SCAN+U (U = 1 eV on Cr and 2.7 eV on Mo), with Löwdin's projections of the states", "program": "our DFT code", "known_error": "In our tests on eleven compounds of Cr to Ni, VASP's U, which acts on other orbitals than our DFT code's, gave the d states 1 to 9 points more of the valence edge, in one made the lowest empty state another band's, and moved the d states' centre up by up to 0.4 eV and the anion's p down by up to 0.6 in the five where those were compared, while another choice of orbitals often changes a share by 10 to 60% of itself."}, "notes": ["Our DFT code projects the states on free atoms' orbitals, made orthogonal by Löwdin's method, and our own script averages over energy, so counts and shares are approximate.", "A shell's centre is the mean energy of the middle 80% of its filled states, over all its element's atoms, and its marks are the means around their 10% and 90% points. Its count includes its share of the bonds, so a formally empty shell has one too.", "What a shell has below the lowest energy that is counted, as in the 2s bands of N, O and F, is left out, so its count can be short.", "Energies are from the Fermi level, and states are counted down to −12 eV. A shell may have gaps between its marks, so its centre is a mean and needn't be a level. Weight in a distant band can pull a mark far out, and the centre too.", "The U lowers the filled states of the shell that it acts on and raises the empty ones, so these figures depend on its size.", "Densities of states are of both spins, and are converged to about 5%, except beside narrow peaks and in dips. Those at the Fermi level are averaged over about 0.1 eV, so beside a steep edge they take in its tail.", "The rest of the states lies in shells that aren't named, such as most elements' outer s, or in no orbital, as between the atoms. Most metals' empty p shells aren't projected on, so their neighbours' counts and shares take in part of that weight.", "The remaining notes are on the crystal's structure and ground state.", "r²SCAN+U can choose the wrong magnetic order, or give one to a crystal that really has none."], "caution": "The crystal's structure or ground state is in some doubt; see the notes after the results.", "structure": {"cell": {"a": 9.455, "b": 6.866, "c": 4.289, "beta": 91.69}, "sites": [["Cr", "4i", 0.3804, 0, 0.7473], ["Mo", "2a", 0, 0, 0], ["F", "4i", 0.1783, 0, 0.7389], ["F", "4i", 0.4091, 0, 0.2487], ["F", "8j", 0.1079, 0.2192, 0.2389]], "relaxed_in": "r²SCAN+U (U = 1 eV on Cr and 2.7 eV on Mo)", "starting_structure": "a calculated one from the Alexandria database"}, "values": {"filled_shells": {"Cr 3d": {"electrons_per_atom": 4.0, "centre_eV": -3.48, "lower_mark_eV": -7.6, "upper_mark_eV": -1.3}, "Mo 4d": {"electrons_per_atom": 3.8, "centre_eV": -4.23, "lower_mark_eV": -8.0, "upper_mark_eV": -2.0}, "F 2p": {"electrons_per_atom": 5.6, "centre_eV": -6.47, "lower_mark_eV": -8.0, "upper_mark_eV": -4.8}}, "states_at_the_fermi_level_per_eV_per_atom": 0.095, "mean_states_per_eV_per_atom_in_ranges_from_the_fermi_level": {"−1.5 to 0 eV": 0.061, "−0.3 to 0 eV": 0.097, "0 to 0.3 eV": 0.1, "0 to 1.5 eV": 0.071}, "shares_at_the_fermi_level_percent": {"Cr 3d": 79, "F 2p": 14, "Mo 4d": 1, "the rest": 6}, "states_at_the_fermi_level_per_eV_per_atom_of_its_element": {"Cr 3d": 0.41, "Mo 4d": 0.007, "F 2p": 0.019}}, "ground_state": {"method": "r²SCAN+U", "program": "our DFT code", "energy_above_hull_meV_per_atom": 96, "magnetic_order": "ferrimagnetic"}, "notes_on_the_results": {"notes": ["Within 1.5 eV of the Fermi level the density of states, per eV and atom and averaged over about 0.1 eV, is highest (0.32) at the upper end of that range. Unaveraged, it is under 0.002, as in a gap or a very light band, from about −1.92 to −0.77 eV.", "The remaining notes are on the crystal's structure and ground state.", "The lowest calculated mixture of competing phases rests on the fitted energy of Mo, with which that metal's compounds are usually off by 0.1 eV for each of its atoms, and seldom by over 0.3. Alloys and other metal-rich compounds of Mo are left out in r²SCAN+U, and one of them might lower the mixture.", "The electrons with a U may settle in several states, and this is the lowest that a search found in this cell.", "The ground state's Fermi level lies about 0.8 eV above a gap of about 1.2 eV, with 1 electron between them for every 11 atoms, and about 0.6 eV below a gap of about 0.7 eV, with 1 hole between them for every 11 atoms.", "The crystal comes out as a metal with its U, which suits insulators: a U favours moments, and an order of charges or orbitals that would open a gap can be missed."]}, "run_times": {"this_property": ["Our DFT code, r²SCAN+U single point with density of states (11 atoms, 392 k-points, 2,160-point k-mesh for the density of states, spin-polarised): 53 s on 16 vCPUs (AMD EPYC)."]}}